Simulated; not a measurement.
{"formula": "Ba3CaMo2O9", "space_group": "C2", "property": "barrier to an ion's migration", "of": {"ion": "Ca", "charge": 2, "mechanism": "vacancy", "path": "the easiest"}, "method": {"name": "a search for hops in the learned potential PET-OMat, which gave no path to be calculated in r²SCAN+U (U = 2.7 eV on Mo)", "program": "UPET 0.3.1 and ASE 3.30", "known_error": "For doubly charged ions in magnets we have compared only two barriers with measurements, and r²SCAN+U was within the measured range for Co in CoO, and 0.4 eV above it for Ni in NiO, where half of that came from a saddle that ended in a higher electronic state."}, "notes": ["Every barrier, place, length and energy here, but the perfect crystal's, comes from structures that the learned potential relaxed and DFT didn't.", "Within one search, any second potential only recalculates the energies, with no atom moved, and its figures aren't given here.", "The remaining notes are on the crystal's structure and ground state.", "The gap in r²SCAN+U may be too narrow, but a U on Mo or W can also open a gap in a crystal that is really a metal.", "r²SCAN+U can choose the wrong magnetic order, or give one to a crystal that really has none.", "A U can give moments to a compound with one d electron that really has none, as it does the metal SrVO₃, and VO₂, whose ions really pair.", "With a U, an order of the d orbitals can distort a crystal far more than it really does."], "values": {"barrier_eV": null}, "structure": {"cell": {"a": 10.27, "b": 5.846, "c": 7.241, "beta": 90.74}, "sites": [["Ba", "2a", 0, 0, 0], ["Ba", "4c", 0.1671, 0.4936, 0.3319], ["Ca", "2b", 0, 0.996, 0.5], ["Mo", "4c", 0.1653, 0.4944, 0.8327], ["O", "2a", 0, 0.5008, 0], ["O", "4c", 0.0874, 0.263, 0.6848], ["O", "4c", 0.0919, 0.7333, 0.6954], ["O", "4c", 0.1796, 0.9895, 0.3193], ["O", "4c", 0.2452, 0.2808, 0.0043]], "relaxed_in": "r²SCAN+U (U = 2.7 eV on Mo)", "starting_structure": "a calculated one from the Alexandria database"}, "ground_state": {"method": "r²SCAN+U", "program": "dft", "energy_above_hull_meV_per_atom": 10, "magnetic_order": "antiferromagnetic"}, "notes_on_the_results": {"notes": ["No barrier is given, since the search in the learned potential found no path through the crystal among the hops of up to 6.8 Å that it screened. It dropped 2 of those, for lying over about 5 eV halfway or for sliding to another resting place. Longer hops weren't tried.", "The search ran in the learned potential PET-OMat, in a supercell of 60 atoms that repeats every 9.3 Å, with the crystal's lattice held. The potential has no notion of charge.", "The remaining notes are on the crystal's structure and ground state.", "The crystal's relaxation began in space group P-3m1 with 15 atoms in the primitive cell, and didn't keep that symmetry."]}, "run_times": {"this_property": ["The learned potential PET-OMat, relaxations and nudged elastic bands for a vacancy's hops, then single points of the smaller cell in MACE-MPA-0 (59 atoms, minima and saddles relaxed again with 239 atoms): 44 s on 16 vCPUs (AMD EPYC)."]}}